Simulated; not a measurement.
{"formula": "K5Br4F", "space_group": "I4/mmm", "property": "relaxed structure and formation energy", "method": {"name": "r²SCAN+rVV10", "program": "dft"}, "notes": ["A learned potential took the relaxation's first steps, and DFT finished it. No distortion of lower symmetry was looked for, except any that an order of spins or orbitals brings, so the crystal may be unstable against one.", "The hull is built from a list of measured and predicted phases of these elements, in the same method. Most of those were relaxed by a learned potential and then loosely by DFT, which in a few left the potential's cell as it was.", "A label such as K1 counts that element's sites, in the structure's order.", "The formation energy is relative to bcc K, solid Br₂ and F₂ molecules.", "Our list of phases has no other structure of this formula, so none was compared.", "The gap of a halide in r²SCAN+rVV10 is typically 25 to 35% too narrow, by our tests."], "structure": {"cell": {"a": 4.534, "c": 31.358}, "sites": [["K", "2a", 0, 0, 0], ["K", "4e", 0, 0, 0.2002], ["K", "4e", 0, 0, 0.4137], ["Br", "4e", 0, 0, 0.0976], ["Br", "4e", 0, 0, 0.3049], ["F", "2b", 0, 0, 0.5]], "relaxed_in": "r²SCAN+rVV10", "before_relaxation": {"source": "a calculated one from the Alexandria database", "space_group": "I4/mmm", "cell": {"a": 4.644, "c": 32.157}, "sites": [["K", "2a", 0, 0, 0], ["K", "4e", 0, 0, 0.1995], ["K", "4e", 0, 0, 0.4139], ["Br", "4e", 0, 0, 0.0964], ["Br", "4e", 0, 0, 0.3039], ["F", "2b", 0, 0, 0.5]]}}, "values": {"formation_energy_eV_per_atom": -2.106, "energy_above_hull_meV_per_atom": 71, "cohesive_energy_eV_per_atom": 3.25, "band_gap_eV": 4.63, "gap_is_direct": true, "least_direct_gap_eV": 4.63, "density_g_per_cm3": 2.75, "volume_Å3_per_atom": 32.23, "magnetic_order": "none", "dimensions_of_bonding": 3, "is_polar": false, "nearest_neighbours_Å": {"K–F": 2.71, "K–Br": 3.06}, "neighbours": {"K1": "2 Br at 3.06 Å and 4 F at 3.21 Å [KBr₂F₄ octahedron, uneven bonds]", "K2": "6 Br (4 at 3.21, 1 at 3.22 and 1 at 3.28 Å) [KBr₆ octahedron]", "K3": "1 F at 2.71 Å and 5 Br (4 at 3.23 and 1 at 3.41 Å) [KFBr₅ octahedron, angles 84 to 96°]", "Br1": "6 K (1 at 3.06, 1 at 3.22 and 4 at 3.23 Å)", "Br2": "6 K (4 at 3.21, 1 at 3.28 and 1 at 3.41 Å)", "F": "6 K (2 at 2.71 and 4 at 3.21 Å, the nearest two 180° apart)"}, "lowest_mixture_of_other_formulas": [{"formula": "KBr", "space_group": "Fm-3m", "share_of_atoms": 0.8, "formation_energy_eV_per_atom": -1.979, "structure_is_from": "the Materials Project"}, {"formula": "KF", "space_group": "Fm-3m", "share_of_atoms": 0.2, "formation_energy_eV_per_atom": -2.967, "structure_is_from": "the Materials Project"}], "energy_above_that_mixture_meV_per_atom": 71}, "notes_on_the_results": {"notes": ["The relaxed crystal is itself among the listed phases, one from Alexandria.", "No moments survive from a start with parallel spins.", "The band gap is direct, at Γ."], "on_the_method": {"known_error": "On compounds with a large volume per atom in our tests, it missed measured formation enthalpies by 0.06 eV per atom and volumes by 1.7% on average. Its competing phases and elements may have used any of our builds. Put on one zero, their energies agreed within 0.13 meV per atom in nine of ten, but about one magnetic run in fifty ended in another state."}}, "run_times": {"relaxation_and_ground_state": ["The learned potential PET-MAD, first guess at the structure, which DFT may not use (10 atoms): 12 s on 4 vCPUs (Intel Xeon).", "r²SCAN+rVV10 single point, 2 runs (10 atoms): 13 s (25 k-points, spin-polarised) and 14 s (128 k-points) on 4 vCPUs (Intel Xeon).", "r²SCAN+rVV10 relaxation (10 atoms, 25 k-points, 5 steps): 15 s on 4 vCPUs (Intel Xeon).", "r²SCAN+rVV10 single point with band energies (10 atoms, 25 k-points, bands at 49 k-points): 7 s on 16 vCPUs (Intel Xeon).", "r²SCAN+rVV10 single point with band energies (10 atoms, 25 k-points, bands at 3 k-points): 9 s on 4 vCPUs (Intel Xeon).", "Together these used 6.1 vCPU-minutes."]}}